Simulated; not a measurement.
{"formula": "Sr3Pt2Ge4", "space_group": "C2/m", "property": "relaxed structure and formation energy", "method": {"name": "r²SCAN", "program": "dft", "known_error": "On alloys and other crystals with few anions or none in our tests, it missed measured formation enthalpies by 0.05 eV per atom and volumes by 1.5% on average. Its competing phases and elements may have used any of our builds. Put on one zero, their energies agreed within 0.13 meV per atom in nine of ten, but about one magnetic run in fifty ended in another state."}, "notes": ["A learned potential took the relaxation's first steps, and DFT finished it. No distortion of lower symmetry was looked for, except any that an order of spins or orbitals brings, so the crystal may be unstable against one.", "The values with spin–orbit coupling rest on a further run, with no atom moved. All the others leave it out.", "The hull is built from a list of measured and predicted phases of these elements, in the same method. Most of those were relaxed by a learned potential and then loosely by DFT, which in a few left the potential's cell as it was.", "In our tests the cohesive energies of 22 transition metals missed by 0.4 eV per atom on average, and a compound carries its elements' errors in proportion.", "The states at the Fermi level are averaged over about 0.1 eV.", "A label such as Sr1 counts that element's sites, in the structure's order.", "The formation energy is relative to fcc Sr (ferromagnetic in r²SCAN, unlike the real metal; the moments lower that metal by about 8 meV per Sr atom), fcc Pt and diamond Ge."], "values": {"formation_energy_eV_per_atom": -0.808, "energy_above_hull_meV_per_atom": 75, "cohesive_energy_eV_per_atom": 4.39, "band_gap_eV": 0.0, "states_at_fermi_level_per_eV_per_atom": 0.39, "unenhanced_sommerfeld_coefficient_mJ_per_K2_per_mol_of_atoms": 0.92, "density_g_per_cm3": 7.32, "volume_Å3_per_atom": 23.78, "magnetic_order": "none", "formation_energy_with_spin_orbit_eV_per_atom": -0.799, "band_gap_with_spin_orbit_eV": 0.0, "states_at_fermi_level_with_spin_orbit_per_eV_per_atom": 0.38, "dimensions_of_bonding": 3, "is_polar": false, "nearest_neighbours_Å": {"Pt–Ge": 2.46, "Sr–Ge": 3.22}, "neighbours": {"Sr1": "8 Ge (4 at 3.26, 2 at 3.48 and 2 at 3.61 Å), 4 Pt at 3.62 Å and 4 Sr at 4.08 Å", "Sr2": "8 Ge at 3.22 to 3.49 Å, 4 Pt (1 at 3.30, 2 at 3.31 and 1 at 3.63 Å) and 3 Sr (1 at 3.49 and 2 at 4.08 Å)", "Pt": "4 Ge (1 at 2.46, 2 at 2.47 and 1 at 2.65 Å) and 6 Sr at 3.30 to 3.63 Å", "Ge1": "3 Pt (2 at 2.47 and 1 at 2.65 Å), 6 Sr at 3.29 to 3.61 Å and 2 Ge at 3.33 Å", "Ge2": "1 Pt at 2.46 Å, 2 Ge at 2.66 Å and 6 Sr at 3.22 to 3.48 Å"}, "shortest_distances_of_other_pairs_Å": {"Pt–Pt": 3.89}, "lowest_mixture_of_other_formulas": [{"formula": "Sr2PtGe3", "space_group": "Fmmm", "share_of_atoms": 0.667, "formation_energy_eV_per_atom": -0.827, "structure_is_from": "Alexandria"}, {"formula": "SrPtGe", "space_group": "P2_13", "share_of_atoms": 0.333, "formation_energy_eV_per_atom": -0.996, "structure_is_from": "the Materials Project"}], "energy_above_that_mixture_meV_per_atom": 75}, "structure": {"cell": {"a": 11.609, "b": 4.347, "c": 8.953, "beta": 108.67}, "sites": [["Sr", "2a", 0, 0, 0], ["Sr", "4i", 0.3894, 0, 0.3144], ["Pt", "4i", 0.3261, 0, 0.6859], ["Ge", "4i", 0.138, 0, 0.4229], ["Ge", "4i", 0.2798, 0, 0.9353]], "relaxed_in": "r²SCAN", "before_relaxation": {"source": "a calculated one from the Alexandria database", "space_group": "C2/m", "cell": {"a": 11.608, "b": 4.391, "c": 9.011, "beta": 108.41}, "sites": [["Sr", "2a", 0, 0, 0], ["Sr", "4i", 0.3878, 0, 0.3125], ["Pt", "4i", 0.3273, 0, 0.6846], ["Ge", "4i", 0.135, 0, 0.4251], ["Ge", "4i", 0.2806, 0, 0.9353]]}}, "notes_on_the_results": {"notes": ["Another structure of this formula, one from Alexandria in space group C2/m too but with its atoms arranged differently, lies 58 meV per atom below the crystal. That structure has a formation energy of −0.866 eV per atom and 24.6 Å³ per atom, and is listed with 9 atoms in its primitive cell. On its own mesh of k-points, that structure's gap is zero in r²SCAN.", "No moments survive from a start with parallel spins."]}, "run_times": {"relaxation_and_ground_state": ["The learned potential PET-MAD, first guess at the structure, which DFT may not use (9 atoms): 17 s on 4 vCPUs (AMD EPYC).", "r²SCAN single point, 2 runs (9 atoms): 15 s (48 k-points, spin-polarised) and 34 s (180 k-points, light settings) on 4 vCPUs (Intel Xeon).", "r²SCAN single point, 2 runs (9 atoms): 9 s (480 k-points) and 9 s (180 k-points, spin-polarised, light settings) on 16 vCPUs.", "r²SCAN relaxation (9 atoms, 200 k-points, 6 steps): 27 s on 16 vCPUs (Intel Xeon).", "r²SCAN single point with band energies (9 atoms, 240 k-points, bands at 264 k-points): 15 s on 16 vCPUs (AMD EPYC).", "r²SCAN single point with density of states (9 atoms, 108 k-points, 864-point k-mesh for the density of states): 18 s on 16 vCPUs (Intel Xeon).", "r²SCAN+SOC single point with density of states (9 atoms, 108 k-points, 864-point k-mesh for the density of states): 78 s on 16 vCPUs (Intel Xeon).", "Together these used 46 vCPU-minutes."]}}